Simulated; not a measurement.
{"formula": "Ce6N5", "space_group": "C2/m", "property": "relaxed structure and formation energy", "method": {"name": "r²SCAN", "program": "dft", "known_error": "On compounds other than oxides and halides in our tests, it missed measured formation enthalpies by 0.06 eV per atom and volumes by 1.6% on average. Its competing phases and elements may have used any of our builds. Put on one zero, their energies agreed within 0.13 meV per atom in nine of ten, but about one magnetic run in fifty ended in another state."}, "notes": ["A learned potential took the relaxation's first steps, and DFT finished it. No distortion of lower symmetry was looked for, except any that an order of spins or orbitals brings, so the crystal may be unstable against one.", "The hull is built from a list of measured and predicted phases of these elements, in the same method. Most of those were relaxed by a learned potential and then loosely by DFT, which in a few left the potential's cell as it was.", "The states at the Fermi level are averaged over about 0.1 eV.", "A label such as Ce1 counts that element's sites, in the structure's order.", "The formation energy is relative to fcc Ce and N₂ molecules.", "Our list of phases has no other structure of this formula, so none was compared.", "r²SCAN leaves the 4f electron of trivalent Ce at the Fermi level, which can make an insulator a metal. A partly filled 4f shell has several states in r²SCAN, and a calculation can end in one that is up to 0.1 eV per atom above the lowest.", "r²SCAN can give a metal moments that are too large, or that the real one lacks, and can choose the wrong order.", "The moment on Ce is the spin alone, without the orbital moment, which opposes the spin and is usually larger."], "values": {"formation_energy_eV_per_atom": -1.507, "energy_above_hull_meV_per_atom": 38, "cohesive_energy_eV_per_atom": 5.85, "band_gap_eV": 0.0, "states_at_fermi_level_per_eV_per_atom": 0.97, "unenhanced_sommerfeld_coefficient_mJ_per_K2_per_mol_of_atoms": 2.28, "density_g_per_cm3": 7.64, "volume_Å3_per_atom": 18.01, "magnetic_order": "antiferromagnetic", "kind_of_order_is_decided_in_this_method": true, "net_moment_μB_per_formula_unit": 0.0, "dimensions_of_bonding": 3, "is_polar": false, "nearest_neighbours_Å": {"Ce–N": 2.44}, "neighbours": {"Ce1": "5 N (1 at 2.47, 2 at 2.54 and 2 at 2.60 Å) and 12 Ce at 3.55 to 3.71 Å", "Ce2": "5 N at 2.44 to 2.56 Å and 12 Ce at 3.54 to 3.71 Å", "N1": "6 Ce (2 at 2.47 and 4 at 2.56 Å)", "N2": "6 Ce (2 at 2.44, 2 at 2.56 and 2 at 2.60 Å)", "N3": "6 Ce (2 at 2.53 and 4 at 2.54 Å)"}, "lowest_mixture_of_other_formulas": [{"formula": "CeN", "space_group": "Fm-3m", "share_of_atoms": 0.909, "formation_energy_eV_per_atom": -1.7, "structure_is_from": "the Materials Project"}, {"formula": "Ce", "share_of_atoms": 0.091}], "energy_above_that_mixture_meV_per_atom": 38}, "structure": {"cell": {"a": 6.242, "b": 10.801, "c": 6.243, "beta": 109.75}, "sites": [["Ce", "4i", 0.2415, 0, 0.7585], ["Ce", "8j", 0.2457, 0.1712, 0.2477], ["N", "2a", 0, 0, 0], ["N", "4g", 0, 0.3261, 0], ["N", "4h", 0, 0.1655, 0.5]], "relaxed_in": "r²SCAN", "before_relaxation": {"source": "a calculated one from the Alexandria database", "space_group": "C2/m", "cell": {"a": 6.163, "b": 10.678, "c": 6.159, "beta": 109.64}, "sites": [["Ce", "4i", 0.2448, 0, 0.756], ["Ce", "8j", 0.2469, 0.1698, 0.2478], ["N", "2a", 0, 0, 0], ["N", "4g", 0, 0.3274, 0], ["N", "4h", 0, 0.1652, 0.5]]}}, "notes_on_the_results": {"notes": ["Through its 5 N, each Ce shares edges with 8 Ce, and corners with 9 Ce (Ce–N–Ce 92 to 180°).", "The relaxed crystal is itself among the listed phases, one from Alexandria."]}, "run_times": {"relaxation_and_ground_state": ["The learned potential PET-MAD, first guess at the structure, which DFT may not use (11 atoms): 12 s on 4 vCPUs (AMD EPYC).", "r²SCAN single point, 2 runs (11 atoms): 20 s (192 k-points, light settings) and 30 s (60 k-points, spin-polarised) on 4 vCPUs (Intel Xeon).", "r²SCAN single point, 32 runs (spin-polarised): from 13 s (11 atoms, 192 k-points, light settings) to 95 s (22 atoms, 256 k-points) on 16 vCPUs, summing to 18 min.", "r²SCAN relaxation, 4 runs (spin-polarised): from 36 s (11 atoms, 6×6×6 k-mesh, 6 steps) to 2.0 min (22 atoms, 256 k-points, 4 steps) on 16 vCPUs (Intel Xeon), summing to 5.9 min.", "r²SCAN single point with band energies (22 atoms, 256 k-points, bands at 180 k-points, spin-polarised): 2.9 min on 16 vCPUs (Intel Xeon).", "Together these used 7.1 vCPU-hours."]}}